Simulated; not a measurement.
{"formula": "TaNb2Mn9", "space_group": "R-3m", "property": "relaxed structure and formation energy", "method": {"name": "r²SCAN", "program": "dft", "known_error": "On magnetic metals in our tests, it missed measured formation enthalpies by 0.08 eV per atom and volumes by 2% on average. Its competing phases and elements may have used any of our builds. Put on one zero, their energies agreed within 0.13 meV per atom in nine of ten, but about one magnetic run in fifty ended in another state."}, "notes": ["A learned potential took the relaxation's first steps, and DFT finished it. No distortion of lower symmetry was looked for, except any that an order of spins or orbitals brings, so the crystal may be unstable against one.", "The values with spin–orbit coupling rest on a further run, with no atom moved and the spins started along c. All the others leave it out.", "The hull is built from a list of measured and predicted phases of these elements, in the same method. Most of those were relaxed by a learned potential and then loosely by DFT, which in a few left the potential's cell as it was.", "In our tests the cohesive energies of 22 transition metals missed by 0.4 eV per atom on average, and a compound carries its elements' errors in proportion.", "The states at the Fermi level are averaged over about 0.1 eV.", "A label such as Mn1 counts that element's sites, in the structure's order.", "The formation energy is relative to bcc Ta, bcc Nb and antiferromagnetic δ-Mn (lower in r²SCAN than its usual form).", "Our list of phases has no other structure of this formula, so none was compared.", "A non-collinear magnetic order, of which none was calculated, may be lower.", "r²SCAN can give a metal moments that are too large, or that the real one lacks, and can choose the wrong order.", "r²SCAN's large moments on Mn made several metals' volumes over 5% too large in our tests."], "caution": "Some of these results are doubtful; see the notes after them.", "structure": {"cell": {"a": 4.97, "c": 24.004}, "sites": [["Ta", "3a", 0, 0, 0], ["Nb", "6c", 0, 0, 0.1405], ["Mn", "3b", 0, 0, 0.5], ["Mn", "6c", 0, 0, 0.3365], ["Mn", "18h", 0.1618, 0.8382, 0.2483]], "relaxed_in": "r²SCAN", "before_relaxation": {"source": "a calculated one from the Alexandria database", "space_group": "R-3m", "cell": {"a": 4.744, "c": 23.665}, "sites": [["Ta", "3a", 0, 0, 0], ["Nb", "6c", 0, 0, 0.1402], ["Mn", "3b", 0, 0, 0.5], ["Mn", "6c", 0, 0, 0.3376], ["Mn", "18h", 0.1614, 0.8386, 0.2499]]}}, "values": {"formation_energy_eV_per_atom": 0.088, "energy_above_hull_meV_per_atom": 128, "cohesive_energy_eV_per_atom": 4.07, "band_gap_eV": 0.0, "states_at_fermi_level_per_eV_per_atom": 0.75, "unenhanced_sommerfeld_coefficient_mJ_per_K2_per_mol_of_atoms": 1.76, "density_g_per_cm3": 8.35, "volume_Å3_per_atom": 14.26, "magnetic_order": "antiferromagnetic", "kind_of_order_is_decided_in_this_method": true, "net_moment_μB_per_formula_unit": 0.0, "formation_energy_with_spin_orbit_eV_per_atom": 0.086, "band_gap_with_spin_orbit_eV": 0.0, "states_at_fermi_level_with_spin_orbit_per_eV_per_atom": 0.75, "dimensions_of_bonding": 3, "is_polar": false, "nearest_neighbours_Å": {"Mn–Mn": 2.41, "Nb–Mn": 2.82, "Ta–Mn": 2.87}, "neighbours": {"Ta": "18 Mn (6 at 2.87 and 12 at 3.22 Å) and 2 Nb at 3.37 Å", "Nb": "12 Mn (6 at 2.82 and 6 at 2.94 Å), 3 Nb at 3.13 Å and 1 Ta at 3.37 Å", "Mn1": "6 Mn at 2.45 Å and 6 Nb at 2.94 Å [icosahedron]", "Mn2": "9 Mn (3 at 2.46, 3 at 2.53 and 3 at 2.87 Å) and 3 Ta at 2.87 Å", "Mn3": "7 Mn at 2.41 to 2.56 Å, 3 Nb (2 at 2.82 and 1 at 2.94 Å) and 2 Ta at 3.22 Å [icosahedron]"}, "lowest_mixture_of_other_formulas": [{"formula": "NbMn2", "space_group": "Ama2", "share_of_atoms": 0.5, "formation_energy_eV_per_atom": -0.037}, {"formula": "Mn", "share_of_atoms": 0.333}, {"formula": "TaMn", "space_group": "Pm-3m", "share_of_atoms": 0.167, "formation_energy_eV_per_atom": -0.131, "structure_is_by_analogy": true}], "energy_above_that_mixture_meV_per_atom": 128}, "notes_on_the_results": {"notes": ["In its magnetic order, a distortion strains the crystal by up to 1.4% and shifts atoms by up to 0.09 Å, which is averaged out in the structure that is given."]}, "run_times": {"relaxation_and_ground_state": ["The learned potential PET-OMat, first guess at the structure, which DFT may not use (12 atoms): 7 s on 4 vCPUs (AMD EPYC).", "r²SCAN single point, 23 runs (12 atoms): from 11 s (64 k-points, spin-polarised) to 2.2 min (338 k-points, spin-polarised, light settings) on 4 vCPUs, summing to 12 min.", "r²SCAN single point, 54 runs (spin-polarised): from 10 s to 2.4 min (both of those: 12 atoms, 338 k-points, light settings) on 16 vCPUs (AMD EPYC), summing to 28 min.", "r²SCAN relaxation, 12 runs (spin-polarised): from 7 s (12 atoms, 256 k-points, 2 steps) to 1.9 min (24 atoms, 128 k-points, 8 steps) on 16 vCPUs (AMD EPYC), summing to 8.7 min.", "r²SCAN single point, 2 runs (12 atoms, 256 k-points, spin-polarised, light settings): 57 to 86 s each on 4 vCPUs (AMD EPYC).", "r²SCAN single point with band energies (24 atoms, 270 k-points, bands at 180 k-points, spin-polarised): 1.8 min on 16 vCPUs (AMD EPYC).", "r²SCAN single point with density of states (24 atoms, 72 k-points, 576-point k-mesh for the density of states, spin-polarised): 71 s on 16 vCPUs (AMD EPYC).", "r²SCAN+SOC single point with density of states (24 atoms, 72 k-points, 576-point k-mesh for the density of states): 5.4 min on 16 vCPUs (Intel Xeon).", "Together these used 13 vCPU-hours."]}}